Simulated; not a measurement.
{"formula": "YCuS2", "space_group": "Pnma", "property": "point defect", "of": {"defect": "Y on Cu's site"}, "method": {"name": "r²SCAN supercell at one k-point, searched from several starting structures in PBEsol, corrected for its size, and set against HSE06's band edges", "program": "VASP 6.6.1, with our DFT code for the band edges and the permittivity, our DFT code for the search for higher spins, and pydefect 0.10.1 for the correction", "known_error": "This sort of defect wasn't checked systematically, but donors' levels deeper than 0.1 eV were 0.4 eV from measured ones on average, and anion vacancies' 0.6 eV; formation energies were 0.5 eV off for Schottky and Frenkel pairs, nearly all in halides, and a like calculation of neutral oxygen vacancies was 0.8 eV off."}, "notes": ["Charges from +2 to −4 were calculated, in a supercell of 64 atoms whose images lie 10.1 Å apart. There, at one mean-value k-point, away from Γ, VASP relaxed 28 defect structures with PBEsol, and then, with r²SCAN, the best at each charge that the defect held. A relaxation stops, often at its first step in the second functional, once it is predicted to gain under 4 meV more in the first or 8 meV in the second, and that gain is counted. One that runs out of steps may have up to 50 meV left. The size correction (after Kumagai and Oba) uses a static permittivity of 13.3 to 16.0 by axis.", "The remaining notes are on the crystal's structure and ground state.", "r²SCAN puts Cu's and Ag's filled d levels too high, so such a compound's gap is typically 0.6 to 1.1 eV too narrow, and can close."], "caution": "Some of these results are doubtful; see the notes after them.", "values": {"host_band_gap_eV": 2.67, "stable_charges": null, "transition_levels": [{"charges": "+2/+1", "above_valence_band_eV": null, "below_conduction_band_eV": null}, {"charges": "+1/0", "above_valence_band_eV": null, "below_conduction_band_eV": null}, {"charges": "0/-1", "above_valence_band_eV": 2.54, "below_conduction_band_eV": 0.13}], "formation_energy_with_fermi_level_at_valence_band_top_eV": {"+2": 0.37, "+1": null, "0": 4.73, "-1": 7.26, "-2": 10.18}, "formation_energy_with_fermi_level_in_mid_gap_eV": null, "growth_for_these_energies": {"favours_the_defect": "most", "chemical_potentials_from_elements_at_0_K_eV": {"Y": -4.84, "Cu": 0.0}, "in_equilibrium_with": ["elemental Cu", "solid Y₂S₃ (structure by analogy)"]}, "opposite_growth": {"chemical_potentials_from_elements_at_0_K_eV": {"Y": -5.47, "Cu": -0.2}, "in_equilibrium_with": ["solid CuS from the Materials Project"], "adds_to_formation_energy_eV": 0.43}, "unpaired_electrons": {"+2": 0, "+1": 1, "0": 2, "-1": 3}}, "structure": {"cell": {"a": 13.454, "b": 3.946, "c": 6.245}, "sites": [["Y", "4c", 0.1345, 0.25, 0.0023], ["Cu", "4c", 0.4565, 0.25, 0.1218], ["S", "4c", 0.2979, 0.25, 0.2562], ["S", "4c", 0.4612, 0.25, 0.7461]], "relaxed_in": "r²SCAN", "starting_structure": "a measured one from the Crystallography Open Database"}, "ground_state": {"method": "r²SCAN", "program": "our DFT code", "energy_above_hull_meV_per_atom": 0, "magnetic_order": "none"}, "notes_on_the_results": {"notes": ["Aligned by the mean electrostatic potential, HSE06's valence-band top lies 0.65 eV below r²SCAN's, and its conduction-band bottom 0.10 eV above r²SCAN's, whose gap is 1.92 eV with the supercell's settings. Unless it is said below, a deep level stays put while those edges move, so its depth changes by that edge's shift.", "The charges' crossing (+2/0) lies 2.18 eV above the valence-band top.", "At a charge of +2, it has 4 S at 2.51 to 2.65 Å, where Cu had 4 S at 2.29 to 2.41 Å and 2 Cu at 2.75 Å (of which 2 Cu are now 3.07 Å away), and lies 0.6 Å off the site. At a charge of 0, with two unpaired electrons and 44% of the atoms' spin on two Y, it has 4 S at 2.53 to 2.62 Å, where Cu had 4 S at 2.29 to 2.41 Å and 2 Cu at 2.75 Å (of which 2 Cu are now 3.14 Å away), and lies 0.3 Å off the site. At a charge of −1, with three unpaired electrons and 56% of the atoms' spin on three Y, it has 4 S at 2.56 to 2.65 Å, where Cu had 4 S at 2.29 to 2.41 Å and 2 Cu at 2.75 Å (of which 2 Cu are now 3.22 Å away), and lies 0.3 Å off the site. At a charge of +1 the defect has the localised electron. It is shared by two Y, which close from 4.03 to 3.74 Å and hold 29% and 14% of its orbital.", "Where a closed shell's last filled and first empty orbitals lay close in energy and were at least partly localised, our DFT code relaxed it in r²SCAN both without spin and as a triplet. For the charge of −2, where they lay 0.13 eV apart, the triplet was then relaxed in VASP too, and there it lies 0.03 eV lower than the closed shell once the spread carriers have moved with the band edges (0.13 eV lower before), and so takes its place. So the spin at −2 is unsure in r²SCAN. No state with opposed spins and no net moment was sought.", "The following capture's numbers are only for information, and aren't settled, since the energy of one of its two charges isn't. At a charge of +1 the defect can capture a hole from the valence-band top, which frees 1.83 eV. The atoms then move, by 9.1 amu^½ Å in mass-weighted distance, and give 0.19 eV to phonons, so the emission peaks at 1.64 eV. Of that relaxation, 0.11 eV is the correction for the cell's size, mostly for the ions' polarisation beyond it. The motion and its forces are only those within the cell. They relax too little within the cell for the phonons' energy to be told from noise, but by a classical estimate the band is 0.23 eV wide at half its height at 300 K. As it came, that energy is 41 meV, for a Huang–Rhys factor of 4.6, which is only for information. The two states' parabolas cross 3.5 eV up, which is the classical barrier to capture without light. Any error in HSE06's gap passes into these energies.", "This method gives each carrier all of its band edge's move from r²SCAN to HSE06, or none of it, though a carrier may really take a part. Carriers in a wide orbital are given all of it, which raises the calculated state by 0.1 eV at a charge of −2, 0.1 eV at −3 and 0.6 eV at −4, and may be too much. So the energy at a charge of −4 turns on that, and isn't settled.", "At a charge of +1 the electron is loosely trapped. In our tests such ones came out up to 1.1 eV deeper than in HSE06, so that charge's energy and levels aren't settled. That charge may be the lowest in mid-gap, so the energy there isn't settled.", "These numbers aren't settled, and are only for information. The charges that came out stable are +2, +1, 0 and −1. With the Fermi level at the valence-band top, the formation energy came out at 2.19 eV at a charge of +1, 13.34 eV at −3 and 17.21 eV at −4. A localised carrier's energy is from an orbital of the distorted cell without it, and moves with its band edge from r²SCAN to HSE06. Counted from the valence-band top, the runs put the level (+2/+1) at 1.83 eV and the level (+1/0) at 2.53 eV. In mid-gap the formation energy came out at 3.03 eV.", "At a charge of −2, where it isn't stable, the last carriers may be the band's own, which only so small a cell holds near the defect. Each charge's spin was chosen in PBEsol, unless a triplet was run as above, and at a k-point that splits degenerate levels, so a higher one may be the true one. Only the nearest neighbours are listed, so longer bonds may be left out. Where Y has a partly filled d shell, its levels are less sure, since r²SCAN misplaces such a shell. HSE06 often makes so wide a gap too narrow, by a few tenths of an eV or, in the widest, by over 2 eV, so levels may lie further from one edge or both than is given, and one just inside the true gap may be missed. The edges' error also passes into the formation energies of charged states, and of those with a shallow or localised carrier.", "Another form of this crystal is 1 meV per atom lower, so this one may be unstable to a distortion that this supercell can't hold."]}, "run_times": {"this_property": ["Our DFT code, r²SCAN single point (16 atoms, 30 k-points): 10 s on 4 vCPUs (AMD EPYC).", "Our DFT code, HSE06 single point with band energies (16 atoms, 30 k-points, bands at 4 k-points): 1.8 min on 16 vCPUs (AMD EPYC).", "Our DFT code, r²SCAN single point with band energies (16 atoms, 64 k-points, bands at 4 k-points): 16 s on 4 vCPUs (AMD EPYC).", "Our DFT code, r²SCAN DFPT Γ-point phonons, permittivity and Born charges with their ground state (16 atoms, 48 k-points, further k-points of its own for the field's response): 88 s on 16 vCPUs (AMD EPYC).", "pydefect, finite-size charge corrections, 38 runs: 2 to 7 s each on 4 vCPUs (AMD EPYC), summing to 1.9 min.", "Our DFT code, r²SCAN relaxation of a supercell's atoms, to compare its spins, 2 runs (64 atoms, 1 k-point): 33 s (1 step) and 3.4 min (spin-polarised, 3 steps) on 4 vCPUs (Intel Xeon).", "Its runs, timed or not, include those on the perfect crystal, and any on an element, but not those behind its hull of competing phases."]}}